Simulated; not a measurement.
{"formula": "FrSnAs", "space_group": "P6_3mc", "property": "spin–orbit splittings at the band edges", "method": {"name": "r²SCAN with spin–orbit coupling", "program": "dft", "known_error": "In our tests on 11 semiconductors with no atom heavier than tellurium, r²SCAN's split-off energies were typically 5% under the measured ones (in Carrier and Wei, arXiv:cond-mat/0403409), while its gaps are usually too narrow, and its spin splittings have had only one test against measurement (Sakano et al., arXiv:1205.3005)."}, "notes": ["The bands, and so the gap, were made self-consistent with spin–orbit coupling, with no atom moved.", "Coordinates of k are in the reciprocal axes of the conventional cell.", "The remaining notes are on the crystal's structure and ground state.", "Nearly all the compounds of Fr from which the hull is built are copies of like elements' compounds, so a missing competing phase is likelier than usual.", "With spin–orbit coupling a gap in r²SCAN+rVV10 is usually too narrow, so it needn't be nearer the real one than the gap without."], "caution": "Some of these results are doubtful; see the notes after them.", "values": {"r²SCAN_gap_without_the_coupling_eV": 0.44, "r²SCAN_gap_with_the_coupling_eV": 0.33, "valence_top_at": "near k = (0.06, 0, 0)", "conduction_bottom_at": "near k = (0.02, 0.01, 0)", "valence_spin_splitting_meV": 150, "conduction_spin_splitting_meV": 110, "conduction_spin_splitting_coefficient_α_eV_Å": 1.2}, "structure": {"cell": {"a": 4.216, "c": 14.17}, "sites": [["Fr", "2b", "1/3", "2/3", 0], ["Sn", "2a", 0, 0, 0.2238], ["As", "2b", "1/3", "2/3", 0.3141]], "relaxed_in": "r²SCAN+rVV10", "starting_structure": "a guess, made by putting other elements into another crystal's structure, with its cell estimated from like compounds, by learned potentials and a fit to DFT's volumes"}, "ground_state": {"method": "r²SCAN+rVV10", "program": "dft", "energy_above_hull_meV_per_atom": 12, "magnetic_order": "none"}, "notes_on_the_results": {"notes": ["In so narrow a gap the coupling may have inverted the bands, which this calculation doesn't check.", "Without the coupling, neither edge is a threefold level that lies clear of the other bands, so no split-off energy is given.", "Spins at the valence edge: the band's two branches lie 153 meV apart. The edge lies 0.108 Å⁻¹ from Γ, where time reversal makes them meet, and 220 meV higher than the band there. That is more than the splitting, so the edge has been moved by something else, and no linear coefficient describes it. Close to Γ the band's branches part by 2αk, with α of 1.08 eV Å across [0 0 1] and next to nothing along it, which doesn't count as the edge's.", "Spins at the conduction edge: the band's two branches lie 110 meV apart. The edge lies 0.047 Å⁻¹ from Γ, where time reversal makes them meet, and 31 meV lower than the band there. Near Γ they part by 2αk, with a linear coefficient α of 1.16 eV Å across [0 0 1] and next to nothing along it. The spins circle round the point at right angles to k, in Rashba's pattern. Their component along any one axis makes up at most 50% of their squared length, with each direction of k weighted by its splitting squared. Rashba's pattern makes up 100% of the spins' squared length, with the same weights.", "The remaining notes are on the crystal's structure and ground state.", "In r²SCAN+rVV10, a gap as narrow as this crystal's is often half the real one, or less."]}, "run_times": {"this_property": ["r²SCAN single point, 2 runs (6 atoms): 11 s (72 k-points) and 19 s (243 k-points) on 4 vCPUs (Intel Xeon).", "r²SCAN single point with band energies, 3 runs (6 atoms, 192 k-points): from 19 s (bands at 14 k-points) to 39 s (bands at 79 k-points) on 4 vCPUs (Intel Xeon), summing to 80 s.", "r²SCAN+SOC single point with band energies (6 atoms, 98 k-points, with a search for the band edges over many further k-points): 2.1 min on 16 vCPUs (Intel Xeon).", "Together these used 42 vCPU-minutes."]}}